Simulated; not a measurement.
{"formula": "AuSn", "space_group": "P6_3/mmc", "property": "dilute substitutional solute", "of": {"solute": "Mo"}, "method": {"name": "r²SCAN supercell, relaxed in a fixed cell and corrected for its strain", "program": "dft", "known_error": "In pure non-magnetic metals, plain r²SCAN missed 22 measured heats of solution by 0.13 eV on average and up to 0.5, 32 changes of volume by 0.6 Å³ and up to 3.8, with transition metals' the worst, and 18 bindings with a vacancy by 0.07 eV and up to 0.2, and all three heats at saturation were 0.3 to 0.7 eV too high; no compound was checked."}, "notes": ["One atom of Mo took the place of one of Au or Sn in a supercell of 48 atoms that repeats every 10.4 Å, and the atoms were relaxed in the fixed cell. Each of two unlike sites was calculated.", "No site between the atoms was calculated. Each relaxation kept its starting symmetry, so a lower form with less would have been missed. Zero-point motion and the entropy of vibrations are left out.", "The values leave out spin–orbit coupling."], "structure": {"cell": {"a": 4.355, "c": 5.602}, "sites": [["Au", "2a", 0, 0, 0], ["Sn", "2c", "1/3", "2/3", 0.25]], "relaxed_in": "r²SCAN", "starting_structure": "a measured one from the Crystallography Open Database"}, "values": {"replaces": "Au", "heat_of_solution_from_its_element_eV": 1.26, "chemical_potential_of_the_replaced_atom_for_that_heat_from_its_element_eV": -0.21, "heat_of_solution_at_saturation_eV": 1.26, "change_of_volume_Å3_per_solute_atom": -4.7, "solute_moment_μB": 1.3}, "ground_state": {"method": "r²SCAN", "program": "dft", "energy_above_hull_meV_per_atom": 0, "magnetic_order": "none"}, "notes_on_the_results": {"notes": ["Its heat of solution on Au is 1.26 eV, counted from bcc Mo (space group Im-3m). That is for the growth of the host that favours the solute most, with a chemical potential, counted from the element at 0 K, of −0.21 eV for Au, in equilibrium with solid Au₂Sn₃ from our own calculations. It would be 2.27 eV on Sn, in the growth that favours each. None of the compounds of Mo that were calculated would form first in that growth, so the heat at saturation is the same. The higher that is, the less dissolves.", "Relaxing moves the nearest atoms: 2 Au by 0.02 Å inwards on average; 6 Sn by 0.06 Å inwards on average. By the cell's stress and the host's bulk modulus, each atom of Mo would shrink the crystal by 4.7 Å³, or 21% of a mean atom's volume. The Mo has a moment of 1.34 μB. A real solute's may fluctuate or be screened, which this calculation can't show, and its size and heat depend on it."]}, "run_times": {"this_property": ["Choice of a supercell: 3 s on 16 vCPUs (Intel Xeon).", "r²SCAN single point, 3 runs (4 atoms, 1,536 k-points): 12 to 15 s each on 4 vCPUs (AMD EPYC), summing to 41 s.", "r²SCAN single point, 4 runs (48 atoms, spin-polarised): from 45 s (3×3×3 k-mesh) to 3.1 min (128 k-points) on 16 vCPUs, summing to 6.8 min.", "r²SCAN relaxation in a fixed cell, 6 runs (48 atoms, 3×3×3 k-mesh): from 31 s (4 steps) to 93 s (spin-polarised, 4 steps) on 16 vCPUs, summing to 5.2 min.", "Together these used 3.3 vCPU-hours.", "Its runs, timed or not, include those on the perfect crystal, but not any shared ones behind its elements' energies and its competing phases."]}}